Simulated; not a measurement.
{"property": "XPS core-level shifts at a defect", "host": "monoclinic HfO₂", "formula": "HfO2", "space_group": "P2_1/c", "defect": "Sr on a site of Hf next to an interstitial Cu", "symbol": "Sr_Hf–Cu_i(-1)", "charge": -1, "series": ["Core-level shifts of Cu in monoclinic HfO₂", "Core-level shifts of Sr in monoclinic HfO₂", "Core-level shifts of the host's atoms around a guest on a site of Hf next to an interstitial Cu in monoclinic HfO₂"], "method": "Every value is calculated by DFT, and not measured, in the plane-wave PAW program VASP 6.6.1. The cell has 144 sites, on a lattice from r²SCAN in our DFT code, with one mean-value k-point, a cutoff of 410 eV, a finer grid for the density than usual and the PAW files Cu, Hf_sv_GW, O and Sr_sv. The start is the lowest state of this charge in an earlier search of many sites, shapes and spins, in r²SCAN and HSE06. Its relaxation is in the meta-GGA r²SCAN, as a closed shell. That state's bonds, charges and core levels are used to choose at most three atoms, within 5.5 Å of the defect. On that structure, r²SCAN, the screened hybrid HSE06 and the GGA PBEsol give each one's binding energy as the difference of two total energies (ΔSCF), without and with a whole core hole. Its electron leaves the cell, the valence electrons relax, and the atoms and the other core electrons are held. The hole has no spin, and there is no spin–orbit coupling. Such an energy holds a constant of the PAW file, so only its shift is given, from a reference in the same supercell. Our own code aligns each cell with the perfect one by its far atoms' core levels, and takes out the potential of a charged defect's images, as Kumagai and Oba's point charges (Phys. Rev. B 89, 195205) in the crystal's calculated static permittivity. Bader charges are from critic2, with the smooth valence density summed in the whole density's basins, so they can differ from all-electron ones. The warm-ups start from neutral atoms' density, which in a charged cell draws a harmless warning from VASP's mixer (BRMIX).", "definitions": "A positive shift is to a higher binding energy. It's that between two peaks of one sample, with one Fermi level, in the limit of few defects. A defect that moves the Fermi level also moves all the peaks together, which isn't counted. A charged defect's own potential is counted, with no screening by free carriers or by a nearby defect of the other sign. The initial-state part is from the Kohn–Sham core level in the ground state, and the screening part is the rest, which is negative where the electrons screen the hole better than at the reference. The final state is the one that an SCF with a closed shell reached, and there are no satellites, widths or intensities. Few atoms lie beside a dilute defect, so a shift doesn't show that its peak could be seen. A small v is a vacancy.", "lab_check": "This method missed its lab check, whose mark was a mean miss of 25%. On 36 shifts of a host's atom with one or two known bonds changed, r²SCAN's mean miss was 0.63 eV, or 56% of the measured shifts' mean size (59% in HSE06 and 52% in PBEsol). Of the 34 that were measured at 0.3 eV or more, it gave 33 the right sign and 1 almost no shift, but it gave the smaller shift of Si–H in silicon the wrong sign. All are lines of O, C, Si, Ge or As, so no metal's line was checked, and none was measured at a lone defect in a bulk crystal. They are of the same bond at a surface, at an interface or in a film, where its strain, screening and charge differ. Our shift was too large in 13 of the 14 where our defect was charged (mostly O–H), and too small in 15 of the 22 where it was neutral. On 6 shifts between two forms of a guest, mostly in heavily doped or implanted samples, r²SCAN's mean miss was 2.55 eV (89%), with every sign right. Most of that miss is from two shifts in SiO₂ between forms of opposite charge, which it made about 2.5 times too large.", "known_error": "In our tests in r²SCAN, a cell about twice as large moved 35 shifts at 16 charged defects by a mean 0.02 eV (1.5% of their mean size) and at most 0.08, and 12 shifts at 6 neutral ones by a mean 0.04 eV (6%) and at most 0.15, at a deep defect in silicon. A cutoff of 600 eV with harder PAW files for the light elements moved 20 shifts by a mean 0.01 eV (0.7%). Like atoms' core levels in the perfect cells differ by up to 0.04 eV, and mostly by under 0.01, so a shift of under 0.1 eV means little. Searching 61 defects again, with three times the random moves, found a lower state at 7 of their 183 stable charges (4%).", "lines": [{"line": "Cu 2p", "atom": "Cu1", "which": "the defect's own Cu", "neighbours_in_r²SCAN": "5 O at 1.95 to 2.53 Å and 3 Hf at 2.49 to 2.78 Å", "Bader_charge_in_r²SCAN_e": 0.64, "against": "the line of Cu_Hf(-3) in the same crystal", "shift_eV": {"r²SCAN": 2.58, "HSE06": 2.65, "PBEsol": 2.48}, "agreement_between_methods": "The three methods agree on the sign. They span 0.17 eV, or 7% of their mean size.", "parts_in_r²SCAN_eV": {"initial_state": 2.85, "screening": -0.27}, "alignment_and_images_included_in_r²SCAN_eV": 0.5, "reference_sites_in_r²SCAN": [{"neighbours": "4 O at 1.96 to 2.48 Å", "Bader_charge_e": 0.78}]}, {"line": "Sr 3d", "atom": "Sr2", "which": "the defect's own Sr", "neighbours_in_r²SCAN": "7 O at 2.27 to 2.47 Å", "Bader_charge_in_r²SCAN_e": 1.57, "against": "the line of Sr_Hf(-2) in the same crystal", "shift_eV": {"r²SCAN": 0.37, "HSE06": 0.38, "PBEsol": 0.34}, "agreement_between_methods": "The three methods agree on the sign. They span 0.04 eV, or 11% of their mean size.", "parts_in_r²SCAN_eV": {"initial_state": 0.39, "screening": -0.02}, "alignment_and_images_included_in_r²SCAN_eV": 0.26, "reference_sites_in_r²SCAN": [{"neighbours": "7 O at 2.27 to 2.46 Å", "Bader_charge_e": 1.58}]}, {"line": "O 1s", "atom": "O5", "which": "the O whose bonds the defect changes most, or one of several such, which is on or near a site of its own, 2.1 Å from the nearest part of the defect", "neighbours_in_r²SCAN": "2 Hf at 2.00 to 2.11 Å, 1 Cu at 2.05 Å and 1 Sr at 2.35 Å", "Bader_charge_in_r²SCAN_e": -1.28, "against": "the line of O on the same kind of site in the perfect crystal", "shift_eV": {"r²SCAN": -0.46, "HSE06": -0.5, "PBEsol": -0.4}, "shift_from_the_mean_line_of_all_its_sites_eV": {"r²SCAN": -0.71, "HSE06": -0.76, "PBEsol": -0.64}, "agreement_between_methods": "The three methods agree on the sign. They span 0.10 eV, or 22% of their mean size.", "parts_in_r²SCAN_eV": {"initial_state": -0.34, "screening": -0.12}, "alignment_and_images_included_in_r²SCAN_eV": -0.15, "reference_sites_in_r²SCAN": [{"share": 0.5, "neighbours": "4 Hf at 2.14 to 2.25 Å", "Bader_charge_e": -1.36, "shift_from_the_mean_eV": 0.24}, {"is_this_atom's": true, "share": 0.5, "neighbours": "3 Hf at 2.04 to 2.14 Å", "Bader_charge_e": -1.3, "shift_from_the_mean_eV": -0.24}]}], "structure_in_r²SCAN": {"shape": "One Cu lies between the sites, with 5 O at 1.95 to 2.53 Å and 3 Hf at 2.49 to 2.78 Å. One Sr lies on a 7-fold site of Hf, with 7 O at 2.27 to 2.47 Å. Those two atoms are 2.95 Å apart.", "largest_force_eV_per_Å": 0.03, "triplet_above_the_closed_shell_at_this_structure_and_k_point_eV": 3.62, "nearest_and_most_shifted_atoms": {"columns": "atom, x, y and z (Å from the defect's middle), Bader charge (e), and initial-state shift (eV; Cu 2p, Hf 4f, O 1s and Sr 3d) from its own site in the perfect crystal, or for one of the defect's own atoms from its reference", "rows": ["Cu1 -0.818 1.027 -0.674 +0.64 +2.85", "Sr2 0.818 -1.027 0.674 +1.57 +0.39", "O3 0.127 -0.400 -1.618 -1.28 -0.10", "O4 -0.469 2.287 -2.201 -1.30 +0.41", "O5 -0.467 0.825 1.339 -1.28 -0.34", "O6 -2.732 0.238 -0.347 -1.35 +0.18", "O7 -1.168 -2.054 0.257 -1.29 -0.74", "O8 1.590 -2.560 2.222 -1.34 -0.63", "O9 2.049 -2.642 -0.625 -1.34 -0.55", "O10 2.018 0.217 2.394 -1.36 -0.62", "O11 2.544 0.292 -0.488 -1.35 -0.60", "Hf12 -2.232 1.766 1.234 +2.56 -0.44", "O13 -1.007 3.289 0.440 -1.31 -0.14", "Hf14 1.385 1.211 -2.046 +2.59 -0.26", "Hf15 -1.668 -1.455 -1.604 +2.60 -0.35", "O16 -2.325 0.107 -2.963 -1.37 -0.15", "O17 -3.397 -2.489 -0.606 -1.35 -0.48"]}, "references": {"Cu_Hf(-3)": "One Cu lies 0.73 Å from a 7-fold site of Hf, with 4 O at 1.96 to 2.48 Å.", "Sr_Hf(-2)": "One Sr lies on a 7-fold site of Hf, with 7 O at 2.27 to 2.46 Å."}, "primitive_cell_Å": ["5.1136 0.0000 -0.0068", "0.0000 5.1816 0.0000", "-0.8647 0.0000 5.2237"], "supercell_matrix": [[-1, 2, -1], [1, 2, 1], [2, -1, -1]], "nearest_image_Å": 12.4}, "run_times": ["r²SCAN relaxation in VASP, with core levels and a triplet's single point, 3 runs (144 to 145 atoms): 760 to 3,014 s each on 16 vCPUs (AMD EPYC, Intel Xeon).", "r²SCAN relaxation of the perfect cell in VASP, with core levels (144 atoms): 401 s on 16 vCPUs (AMD EPYC).", "r²SCAN single point in VASP, and its Bader charges in critic2, 4 runs (144 to 145 atoms): 402 to 1,748 s each on 16 vCPUs (AMD EPYC).", "r²SCAN single points without a core hole and with each, in VASP, from a semilocal warm-up, 4 runs (144 to 145 atoms): 464 to 2,443 s each on 16 vCPUs (AMD EPYC, Intel Xeon).", "HSE06 single point without a core hole, in VASP, from a semilocal warm-up, 4 runs (144 to 145 atoms): 1,545 to 3,261 s each on 16 vCPUs (AMD EPYC, Intel Xeon).", "HSE06 single point with a core hole, in VASP, from a semilocal warm-up, 7 runs (144 to 145 atoms): 1,078 to 2,781 s each on 16 vCPUs (AMD EPYC, Intel Xeon).", "PBEsol single points without a core hole and with each, in VASP, from a semilocal warm-up, 4 runs (144 to 145 atoms): 318 to 1,887 s each on 16 vCPUs (AMD EPYC).", "PBEsol single point without a core hole, in VASP, from a semilocal warm-up (144 atoms): 178 s on 16 vCPUs (AMD EPYC)."]}